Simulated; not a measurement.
{"series": "The ions of MoCpₙH2, in the gas", "what_changes": "the number of Cp ligands, n", "about": "These values are gathered from the members' own records, and the series may have further members that aren't given here. A pair of members is compared in the methods that have both. The methods disagree on it if two put it in opposite orders, each by more than any stated margin, and it's otherwise too close to tell if one is within that margin. Signs are counted likewise. A percentage is null where the mean size is within the margin. Agreement between methods doesn't show that they're right.", "quantities": [{"quantity": "the vertical ionisation energy, in eV", "methods_and_checks": ["Single points in PySCF, in a triple-zeta basis with diffuse functions (quadruple zeta for CCSD(T)), on ωB97X-D3(BJ) structures, with a shared spin–orbit shift and, unless the value is vertical, zero-point energy. A member may never have been made. The check that follows covers only the members that are marked as within it. On 24 measured vertical ionisation energies of transition metals' compounds (d⁰ and d¹⁰ halides and oxides, metallocenes and two carbonyls), ωB97M-V is off by a mean of 0.22 eV (2.3%), which passes the limit of 5% that was set beforehand, as do its trends."], "members": [{"member": "MoH2", "ωB97M-V": 8.18, "PBE0-D3(BJ)": 8.33, "r²SCAN-D4": 8.42, "B2GP-PLYP-D3(BJ)": 8.24, "CCSD(T)": 8.27}, {"member": "MoCpH2", "ωB97M-V": 7.81, "PBE0-D3(BJ)": 7.79, "r²SCAN-D4": 7.76, "B2GP-PLYP-D3(BJ)": 7.73, "CCSD(T)": 7.81}, {"member": "MoCp2H2", "ωB97M-V": 6.32, "PBE0-D3(BJ)": 6.27, "r²SCAN-D4": 6.29, "B2GP-PLYP-D3(BJ)": 6.38}], "agreement": {"margin": 0.05, "all methods": {"on_each_member's_sign": {"agree": 3, "disagree": 0}, "on_each_pair's_order": {"agree": 3, "disagree": 0}}, "PBE0-D3(BJ) against ωB97M-V": {"on_each_member's_sign": {"agree": 3, "disagree": 0}, "on_each_pair's_order": {"agree": 3, "disagree": 0}, "mean_difference": 0.0267, "mean_absolute_difference_as_percent_of_the_mean_size": 1.0, "mean_absolute_difference_in_changes_between_members_as_percent_of_their_mean_size": 10.8}, "r²SCAN-D4 against ωB97M-V": {"on_each_member's_sign": {"agree": 3, "disagree": 0}, "on_each_pair's_order": {"agree": 3, "disagree": 0}, "mean_difference": 0.0533, "mean_absolute_difference_as_percent_of_the_mean_size": 1.4, "mean_absolute_difference_in_changes_between_members_as_percent_of_their_mean_size": 15.6}, "B2GP-PLYP-D3(BJ) against ωB97M-V": {"on_each_member's_sign": {"agree": 3, "disagree": 0}, "on_each_pair's_order": {"agree": 3, "disagree": 0}, "mean_difference": 0.0133, "mean_absolute_difference_as_percent_of_the_mean_size": 0.9, "mean_absolute_difference_in_changes_between_members_as_percent_of_their_mean_size": 7.5}, "CCSD(T) against ωB97M-V": {"on_each_member's_sign": {"agree": 2, "disagree": 0}, "on_each_pair's_order": {"agree": 1, "disagree": 0}, "mean_difference": 0.045, "mean_absolute_difference_as_percent_of_the_mean_size": 0.6, "mean_absolute_difference_in_changes_between_members_as_percent_of_their_mean_size": 24.3}}}, {"quantity": "the adiabatic ionisation energy, in eV", "methods_and_checks": ["Single points in PySCF, in a triple-zeta basis with diffuse functions (quadruple zeta for CCSD(T)), on ωB97X-D3(BJ) structures, with a shared spin–orbit shift and, unless the value is vertical, zero-point energy. A member may never have been made. Each ion has the lowest form that any start reached. Other isomers weren't searched for, and may lie lower. The check that follows covers only the members that are marked as within it. On 23 measured adiabatic ionisation energies of transition metals' compounds (small oxides, carbonyls, Cp compounds and three monofluorides), ωB97M-V is off by a mean of 0.22 eV (2.9%), which passes the limit of 5% that was set beforehand, as do its trends."], "members": [{"member": "MoH2", "note": "MoH2⁺ has 1 new H–H contact at a bonding distance (0.77 Å). So this value isn't comparable with an intact ion's.", "ωB97M-V": 7.0, "PBE0-D3(BJ)": 7.12, "r²SCAN-D4": 7.32, "B2GP-PLYP-D3(BJ)": 6.96, "CCSD(T)": 7.01}, {"member": "MoCpH2", "note": "MoCpH2⁺ has 1 new H–H contact at a bonding distance (0.88 Å). So this value isn't comparable with an intact ion's. ", "ωB97M-V": 6.64, "PBE0-D3(BJ)": 6.62, "r²SCAN-D4": 6.75, "B2GP-PLYP-D3(BJ)": 6.56, "CCSD(T)": 6.69}, {"member": "MoCp2H2", "ωB97M-V": 6.15, "PBE0-D3(BJ)": 6.1, "r²SCAN-D4": 6.11, "B2GP-PLYP-D3(BJ)": 6.22}], "agreement": {"margin": 0.05, "all methods": {"on_each_member's_sign": {"agree": 3, "disagree": 0}, "on_each_pair's_order": {"agree": 3, "disagree": 0}}, "PBE0-D3(BJ) against ωB97M-V": {"on_each_member's_sign": {"agree": 3, "disagree": 0}, "on_each_pair's_order": {"agree": 3, "disagree": 0}, "mean_difference": 0.0167, "mean_absolute_difference_as_percent_of_the_mean_size": 1.0, "mean_absolute_difference_in_changes_between_members_as_percent_of_their_mean_size": 20.0}, "r²SCAN-D4 against ωB97M-V": {"on_each_member's_sign": {"agree": 3, "disagree": 0}, "on_each_pair's_order": {"agree": 3, "disagree": 0}, "mean_difference": 0.13, "mean_absolute_difference_as_percent_of_the_mean_size": 2.4, "mean_absolute_difference_in_changes_between_members_as_percent_of_their_mean_size": 42.4}, "B2GP-PLYP-D3(BJ) against ωB97M-V": {"on_each_member's_sign": {"agree": 3, "disagree": 0}, "on_each_pair's_order": {"agree": 3, "disagree": 0}, "mean_difference": -0.0167, "mean_absolute_difference_as_percent_of_the_mean_size": 1.0, "mean_absolute_difference_in_changes_between_members_as_percent_of_their_mean_size": 17.6}, "CCSD(T) against ωB97M-V": {"on_each_member's_sign": {"agree": 2, "disagree": 0}, "on_each_pair's_order": {"agree": 1, "disagree": 0}, "mean_difference": 0.03, "mean_absolute_difference_as_percent_of_the_mean_size": 0.4, "mean_absolute_difference_in_changes_between_members_as_percent_of_their_mean_size": 11.1}}}, {"quantity": "the adiabatic electron affinity, in eV", "methods_and_checks": ["Single points in PySCF, in a triple-zeta basis with diffuse functions (quadruple zeta for CCSD(T)), on ωB97X-D3(BJ) structures, with a shared spin–orbit shift and, unless the value is vertical, zero-point energy. A member may never have been made. Each ion has the lowest form that any start reached. Other isomers weren't searched for, and may lie lower. The check that follows covers only the members that are marked as within it. On 36 measured adiabatic electron affinities of transition metals' compounds (mostly oxides and carbonyls, with only two halides), ωB97M-V is off by a mean of 0.20 eV (9.8%), which passes the limit of 12% that was set beforehand, as do its trends."], "members": [{"member": "MoH2", "ωB97M-V": 1.02, "PBE0-D3(BJ)": 0.99, "r²SCAN-D4": 0.97, "B2GP-PLYP-D3(BJ)": 0.93, "CCSD(T)": 1.07}, {"member": "MoCpH2", "ωB97M-V": 1.11, "PBE0-D3(BJ)": 1.07, "r²SCAN-D4": 1.13, "B2GP-PLYP-D3(BJ)": 1.04, "CCSD(T)": 1.16}, {"member": "MoCp2H2", "note": "In ωB97M-V the anion lies above the neutral and a free electron, so it's at best metastable.", "ωB97M-V": -0.51, "PBE0-D3(BJ)": -0.57, "r²SCAN-D4": -0.41, "B2GP-PLYP-D3(BJ)": -0.7}], "agreement": {"margin": 0.05, "all methods": {"on_each_member's_sign": {"agree": 3, "disagree": 0}, "on_each_pair's_order": {"agree": 3, "disagree": 0}}, "PBE0-D3(BJ) against ωB97M-V": {"on_each_member's_sign": {"agree": 3, "disagree": 0}, "on_each_pair's_order": {"agree": 3, "disagree": 0}, "mean_difference": -0.0433, "mean_absolute_difference_as_percent_of_the_mean_size": 4.9, "mean_absolute_difference_in_changes_between_members_as_percent_of_their_mean_size": 1.9}, "r²SCAN-D4 against ωB97M-V": {"on_each_member's_sign": {"agree": 3, "disagree": 0}, "on_each_pair's_order": {"agree": 3, "disagree": 0}, "mean_difference": 0.0233, "mean_absolute_difference_as_percent_of_the_mean_size": 6.4, "mean_absolute_difference_in_changes_between_members_as_percent_of_their_mean_size": 9.3}, "B2GP-PLYP-D3(BJ) against ωB97M-V": {"on_each_member's_sign": {"agree": 3, "disagree": 0}, "on_each_pair's_order": {"agree": 3, "disagree": 0}, "mean_difference": -0.117, "mean_absolute_difference_as_percent_of_the_mean_size": 13.3, "mean_absolute_difference_in_changes_between_members_as_percent_of_their_mean_size": 7.4}, "CCSD(T) against ωB97M-V": {"on_each_member's_sign": {"agree": 2, "disagree": 0}, "on_each_pair's_order": {"agree": 1, "disagree": 0}, "mean_difference": 0.05, "mean_absolute_difference_as_percent_of_the_mean_size": 4.7, "mean_absolute_difference_in_changes_between_members_as_percent_of_their_mean_size": 0.0}}}, {"quantity": "the peak of the total cross section for ionisation by electrons, in Å²", "methods_and_checks": ["The binary-encounter-Bethe (BEB) model, on PySCF's Hartree–Fock orbitals with its threshold moved to DFT's ionisation energy, or on G₀W₀'s levels from ωB97X-D3(BJ). Both have core potentials beyond Ne. On 1 measured peak cross section of a transition metal's compound, BEB on Hartree–Fock's levels is off by 0.30 Å² (2.0%), but that is too few to judge."], "members": [{"member": "MoH2", "BEB on Hartree–Fock's levels": 6.77, "BEB on G₀W₀'s levels": 7.75}, {"member": "MoCpH2", "BEB on Hartree–Fock's levels": 16.2, "BEB on G₀W₀'s levels": 18.7}, {"member": "MoCp2H2", "BEB on Hartree–Fock's levels": 28.5, "BEB on G₀W₀'s levels": 32.6}], "agreement": {"BEB on G₀W₀'s levels against BEB on Hartree–Fock's levels": {"on_each_member's_sign": {"agree": 3, "disagree": 0}, "on_each_pair's_order": {"agree": 3, "disagree": 0}, "mean_difference": 2.53, "mean_absolute_difference_as_percent_of_the_mean_size": 14.7, "mean_absolute_difference_in_changes_between_members_as_percent_of_their_mean_size": 14.4}}}, {"quantity": "the mean static electronic polarisability, in Å³", "methods_and_checks": ["ωB97M-V without its VV10 term, in PySCF, with all electrons in x2c-TZVPPall and diffuse functions. The polarisability is the electronic part alone, from the dipole in small static fields. The check that follows covers only the members that are marked as within it. On 16 measured polarisabilities (of hydrides, halides, three metallocenes and OsO4), ωB97M-V is off by a mean of 0.31 Å³ (3.6%), which passes the limit of 6% that was set beforehand, as do its trends."], "members": [{"member": "MoH2", "ωB97M-V": 8.4}, {"member": "MoCpH2", "ωB97M-V": 14.4}, {"member": "MoCp2H2", "ωB97M-V": 20.5}]}]}